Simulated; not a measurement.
{"formula": "LiNbI6", "space_group": "C2/m", "property": "effective masses", "method": {"name": "r²SCAN+rVV10 without spin–orbit coupling or phonons, as the bare bands' conductivity masses, averaged over each edge's carriers at 300 K", "program": "The DFT code and BoltzTraP2 26.3.1", "known_error": "In our tests against HSE06 with spin–orbit coupling, r²SCAN's mean masses were 8% off for the electrons of 12 semiconductors and 13% off for the holes of nine, which were mostly too light."}, "notes": ["A carrier's mass is the harmonic mean over directions.", "The distance to the next band is the least at one k-point, among the states within 0.1 eV of the edge.", "Spin–orbit coupling on its heavy atoms can change the masses markedly.", "Coordinates of k are in the reciprocal axes of the conventional cell.", "The remaining notes are on the crystal's structure and ground state.", "With spin–orbit coupling a gap in r²SCAN+rVV10 is usually too narrow, so it needn't be nearer the real one than the gap without."], "caution": "Some of these results are doubtful; see the notes after them.", "structure": {"cell": {"a": 7.113, "b": 12.227, "c": 7.076, "beta": 111.4}, "sites": [["Li", "2a", 0, 0, 0], ["Nb", "2d", 0, 0.5, 0.5], ["I", "4i", 0.2654, 0, 0.7326], ["I", "8j", 0.2415, 0.3376, 0.7443]], "relaxed_in": "r²SCAN+rVV10", "starting_structure": "a calculated one from the Alexandria database"}, "values": {"electron_mass_mₑ": 1.2, "electron_masses_by_direction_mₑ": {"at 3° from the normal to the bc plane": 0.88, "along b": 1.3, "at 3° from c": 1.6}, "electron_mass_within_layers_mₑ": 1.1, "electron_density_of_states_mass_mₑ": 1.8, "effective_density_of_conduction_states_at_300_K_per_cm3": 6.3e+19, "conduction_bottom_at": "zone-boundary point k = (0.5, 0.5, −0.5)", "distance_to_the_next_conduction_band_eV": 0.13, "hole_mass_mₑ": 0.76, "hole_masses_by_direction_mₑ": {"at 18° from the normal to the ab plane": 0.39, "at 18° from a": 0.76, "along b": 17}, "hole_mass_within_layers_mₑ": 0.51, "hole_density_of_states_mass_mₑ": 2.1, "effective_density_of_valence_states_at_300_K_per_cm3": 7.7e+19, "valence_top_at": "near k = (0, 0.33, 0)", "distance_to_the_next_valence_band_eV": 0.04}, "ground_state": {"method": "r²SCAN+rVV10", "program": "dft", "energy_above_hull_meV_per_atom": 45, "magnetic_order": "none"}, "notes_on_the_results": {"notes": ["HSE06 puts the valence top at Γ, so the holes' masses may differ from these.", "With spin–orbit coupling the valence top is at Γ, so the holes' masses may differ from these.", "The remaining notes are on the crystal's structure and ground state.", "At its size, the gap in r²SCAN+rVV10 is typically 20 to 40% too narrow, by our tests, and can be under half the real one."]}, "run_times": {"this_property": ["r²SCAN+rVV10 single point with band energies, 6 runs (8 atoms, 84 k-points): from 15 s (bands at 63 k-points) to 48 s (bands at 274 k-points) on 16 vCPUs (Intel Xeon), summing to 2.7 min.", "r²SCAN+rVV10 single point with band energies (8 atoms, 84 k-points, bands at 1 k-point): 19 s on 4 vCPUs (Intel Xeon).", "BoltzTraP2, band interpolation and Boltzmann transport (8 atoms, 7 bands, 704 irreducible k-points): 44 s on 4 vCPUs (Intel Xeon).", "Together these used 47 vCPU-minutes."]}}